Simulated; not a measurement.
{"series": "Scattering at the faces of MoSi2 (C11b), flat and bare", "what_changes": "the face", "about": "These values are gathered from the members' own records, and the series may have further members that aren't given here. A pair of members is compared in the methods that have both. The methods disagree on it if two put it in opposite orders, each by more than any stated margin, and it's otherwise too close to tell if one is within that margin. Signs are counted likewise. A percentage is null where the mean size is within the margin. Agreement between methods doesn't show that they're right.", "quantities": [{"quantity": "drift_lost", "methods_and_checks": ["Plane-wave PAW DFT in the DFT code gave the probabilities with which the face reflects each Bloch state at the Fermi level of a half-infinite crystal into each other one. Boltzmann's equation then gave what that costs a current along the face, with the crystal's own band velocities and one mean free path for all states. Nothing is fitted. Each face is flat, and was relaxed in r²SCAN in its smallest repeat. All methods share those structures. Faces and their endings were chosen by their geometry, and not by their energies. drift_lost is 0 for a face that keeps every electron's velocity along it, and 1 for a diffuse one, and it passes 1 where electrons are turned back. One minus it is the specularity that gives a thick film the same resistivity under Fuchs' boundary condition on this crystal's own Fermi surface. That isn't the one that the free-electron formula would fit, nor the share that keeps its wavevector. The added resistivity times the thickness is for one such face on a film that is much thicker than the mean free path, and doesn't depend on that path. Both are means over the current's directions in the face, unless one is named. A point defect's cross-section is the rise in drift_lost over the flat bare face's, times the area for each defect. The atoms are frozen. Left out are roughness on scales beyond the cell, any conduction by surface states or by a covering layer itself, collisions while an electron lingers at the face, and a thin film's own quantised bands. This method missed its lab check. The main method differed from 14 measured rises in resistivity of thin single-crystal films, of 6 elemental metals, by a factor of 1.8 on average (all too low), with a guessed roughness or cover and the other face diffuse. In the one magnet it was over fourfold too low. It differed from 12 measured effects of covering or roughening a face by a factor of 2.0 on average, and on differences between one metal's covers did hardly better than predicting none. Nearly all of those measurements are from one laboratory. No compound has a firm check. Earlier calculations of scattering at faces missed too. For adsorbates in eight small cells, a cutoff of 570 eV, a thicker slab and a denser self-consistent mesh each moved drift_lost by at most 1.5%, four times the summed k-points by at most 3% (but one bare face's by 7%), and a deeper and finer relaxation by at most 6%. Cells 1.5 times as wide moved it by at most 3% for four rough faces and by +13% for an oxidised one, and raised four lone adsorbates' cross-sections by 0 to 23%. A smearing of 0.2 eV can itself change a face's reflections. Quantum wave packets, in tight-binding models fitted to DFT, were run on wide unrelaxed films 4 to 10 nm thick, with a lifetime of 15 fs. Their rise over the bulk's resistivity was the following multiple of this model's for the same finite film: 1.07 to 1.4 for rough Cu(111) and Cu(100), 1.4 to 1.6 for rough Rh(111), 1.6 to 2.4 for rough Mo(100), 0.8 to 0.9 for flat Cu(111), 1.2 to 1.3 for flat Rh(111), and 1.6 to 1.9 for flat Mo(100). On flat Cu(100) they gave a rise of 2 to 4%, where this model gives under 0.5%."], "members": [{"member": "MoSi2(001), ending in Si that lies 1.29 Å above the next layer, of Mo", "r²SCAN": 0.0, "PBEsol": 0.0, "LAK": 0.0}, {"member": "MoSi2(001), ending in Si that lies 1.33 Å above the next layer, of Si", "r²SCAN": 0.005, "PBEsol": 0.007, "LAK": 0.002}, {"member": "MoSi2(101), ending in Si that lies 0.98 Å above the next layer, of Si", "r²SCAN": 0.544, "PBEsol": 0.534, "LAK": 0.562}, {"member": "MoSi2(101), ending in Si that lies 0.99 Å above the next layer, of Mo", "r²SCAN": 0.544, "PBEsol": 0.534, "LAK": 0.561}, {"member": "MoSi2(110)", "r²SCAN": 0.0, "PBEsol": 0.0, "LAK": 0.0}, {"member": "MoSi2(112), ending in Si that lies 0.65 Å above the next layer, of Mo", "r²SCAN": 0.752, "PBEsol": 0.762, "LAK": 0.752}, {"member": "MoSi2(112), ending in Si that lies 0.67 Å above the next layer, of Si", "r²SCAN": 0.754, "PBEsol": 0.763, "LAK": 0.752}, {"member": "MoSi2(100)", "note": "Its values are averaged over the thermal window at 300 K, and aren't the Fermi level's alone. With one lifetime in place of one path, its drift_lost in r²SCAN is 0.04.", "r²SCAN": 0.035, "PBEsol": 0.036, "LAK": 0.036}], "agreement": {"margin": 0.02, "all methods": {"on_each_member's_sign": {"agree": 5, "disagree": 0, "too_close_to_tell": 3}, "on_each_pair's_order": {"agree": 23, "disagree": 0, "too_close_to_tell": 5}}, "PBEsol against r²SCAN": {"on_each_member's_sign": {"agree": 5, "disagree": 0, "too_close_to_tell": 3}, "on_each_pair's_order": {"agree": 23, "disagree": 0, "too_close_to_tell": 5}, "mean_difference": 0.00025, "mean_absolute_difference_as_percent_of_the_mean_size": 1.6, "mean_absolute_difference_in_changes_between_members_as_percent_of_their_mean_size": 2.2}, "LAK against r²SCAN": {"on_each_member's_sign": {"agree": 5, "disagree": 0, "too_close_to_tell": 3}, "on_each_pair's_order": {"agree": 23, "disagree": 0, "too_close_to_tell": 5}, "mean_difference": 0.00388, "mean_absolute_difference_as_percent_of_the_mean_size": 1.6, "mean_absolute_difference_in_changes_between_members_as_percent_of_their_mean_size": 2.2}}}, {"quantity": "one face's added resistivity times the film's thickness, in µΩ cm nm", "methods_and_checks": ["Plane-wave PAW DFT in the DFT code gave the probabilities with which the face reflects each Bloch state at the Fermi level of a half-infinite crystal into each other one. Boltzmann's equation then gave what that costs a current along the face, with the crystal's own band velocities and one mean free path for all states. Nothing is fitted. Each face is flat, and was relaxed in r²SCAN in its smallest repeat. All methods share those structures. Faces and their endings were chosen by their geometry, and not by their energies. drift_lost is 0 for a face that keeps every electron's velocity along it, and 1 for a diffuse one, and it passes 1 where electrons are turned back. One minus it is the specularity that gives a thick film the same resistivity under Fuchs' boundary condition on this crystal's own Fermi surface. That isn't the one that the free-electron formula would fit, nor the share that keeps its wavevector. The added resistivity times the thickness is for one such face on a film that is much thicker than the mean free path, and doesn't depend on that path. Both are means over the current's directions in the face, unless one is named. A point defect's cross-section is the rise in drift_lost over the flat bare face's, times the area for each defect. The atoms are frozen. Left out are roughness on scales beyond the cell, any conduction by surface states or by a covering layer itself, collisions while an electron lingers at the face, and a thin film's own quantised bands. This method missed its lab check. The main method differed from 14 measured rises in resistivity of thin single-crystal films, of 6 elemental metals, by a factor of 1.8 on average (all too low), with a guessed roughness or cover and the other face diffuse. In the one magnet it was over fourfold too low. It differed from 12 measured effects of covering or roughening a face by a factor of 2.0 on average, and on differences between one metal's covers did hardly better than predicting none. Nearly all of those measurements are from one laboratory. No compound has a firm check. Earlier calculations of scattering at faces missed too. For adsorbates in eight small cells, a cutoff of 570 eV, a thicker slab and a denser self-consistent mesh each moved drift_lost by at most 1.5%, four times the summed k-points by at most 3% (but one bare face's by 7%), and a deeper and finer relaxation by at most 6%. Cells 1.5 times as wide moved it by at most 3% for four rough faces and by +13% for an oxidised one, and raised four lone adsorbates' cross-sections by 0 to 23%. A smearing of 0.2 eV can itself change a face's reflections. Quantum wave packets, in tight-binding models fitted to DFT, were run on wide unrelaxed films 4 to 10 nm thick, with a lifetime of 15 fs. Their rise over the bulk's resistivity was the following multiple of this model's for the same finite film: 1.07 to 1.4 for rough Cu(111) and Cu(100), 1.4 to 1.6 for rough Rh(111), 1.6 to 2.4 for rough Mo(100), 0.8 to 0.9 for flat Cu(111), 1.2 to 1.3 for flat Rh(111), and 1.6 to 1.9 for flat Mo(100). On flat Cu(100) they gave a rise of 2 to 4%, where this model gives under 0.5%."], "members": [{"member": "MoSi2(001), ending in Si that lies 1.29 Å above the next layer, of Mo", "r²SCAN": 0.01, "PBEsol": 0.01, "LAK": 0.01}, {"member": "MoSi2(001), ending in Si that lies 1.33 Å above the next layer, of Si", "r²SCAN": 0.29, "PBEsol": 0.39, "LAK": 0.15}, {"member": "MoSi2(101), ending in Si that lies 0.98 Å above the next layer, of Si", "r²SCAN": 62.18, "PBEsol": 55.65, "LAK": 71.41}, {"member": "MoSi2(101), ending in Si that lies 0.99 Å above the next layer, of Mo", "r²SCAN": 62.16, "PBEsol": 55.68, "LAK": 71.35}, {"member": "MoSi2(110)", "r²SCAN": 0.0, "PBEsol": 0.0, "LAK": 0.0}, {"member": "MoSi2(112), ending in Si that lies 0.65 Å above the next layer, of Mo", "r²SCAN": 92.31, "PBEsol": 84.54, "LAK": 103.27}, {"member": "MoSi2(112), ending in Si that lies 0.67 Å above the next layer, of Si", "r²SCAN": 92.57, "PBEsol": 84.72, "LAK": 103.38}, {"member": "MoSi2(100)", "note": "Its values are averaged over the thermal window at 300 K, and aren't the Fermi level's alone. With one lifetime in place of one path, its drift_lost in r²SCAN is 0.04.", "r²SCAN": 2.84, "PBEsol": 2.66, "LAK": 3.36}], "agreement": {"margin": 0.3, "all methods": {"on_each_member's_sign": {"agree": 5, "disagree": 0, "too_close_to_tell": 3}, "on_each_pair's_order": {"agree": 23, "disagree": 0, "too_close_to_tell": 5}}, "PBEsol against r²SCAN": {"on_each_member's_sign": {"agree": 5, "disagree": 0, "too_close_to_tell": 3}, "on_each_pair's_order": {"agree": 23, "disagree": 0, "too_close_to_tell": 5}, "mean_difference": -3.59, "mean_absolute_difference_as_percent_of_the_mean_size": 9.3, "mean_absolute_difference_in_changes_between_members_as_percent_of_their_mean_size": 8.9}, "LAK against r²SCAN": {"on_each_member's_sign": {"agree": 5, "disagree": 0, "too_close_to_tell": 3}, "on_each_pair's_order": {"agree": 23, "disagree": 0, "too_close_to_tell": 5}, "mean_difference": 5.07, "mean_absolute_difference_as_percent_of_the_mean_size": 13.1, "mean_absolute_difference_in_changes_between_members_as_percent_of_their_mean_size": 12.4}}}]}